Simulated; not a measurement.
{"formula": "NbAl3", "space_group": "I4/mmm", "property": "electric field gradients and quadrupole couplings", "method": {"name": "r²SCAN", "program": "dft", "known_error": "In our tests on 74 crystals, 83 quadrupole couplings of various elements lay typically 10% from the measured ones, and within 25% four times in five, though small ones can be far off."}, "notes": ["The gradients are for atoms at rest. Vzz is the tensor's principal value of largest size. A coupling is the size of eQVzz/h, for the isotope's tabulated quadrupole moment Q (Stone, IAEA, INDC(NDS)-0833, 2021). A site's number counts its element's sites in the structure's order."], "caution": "Some of these results are doubtful; see the notes after them.", "values": {"sites": {"Nb": {"Vzz_1e21_V_per_m2": -8.81, "asymmetry": 0.0, "isotope": "93Nb", "quadrupole_coupling_size_MHz": 68.2, "highest_NQR_line_MHz": 11.4}, "Al1": {"Vzz_1e21_V_per_m2": 3.93, "asymmetry": 0.0, "Vzz_axis": "along c", "isotope": "27Al", "quadrupole_coupling_size_MHz": 13.9, "highest_NQR_line_MHz": 4.18}, "Al2": {"Vzz_1e21_V_per_m2": -1.09, "asymmetry": 0.0, "Vzz_axis": "along c", "isotope": "27Al", "quadrupole_coupling_size_MHz": 3.87, "highest_NQR_line_MHz": 1.16}}}, "structure": {"cell": {"a": 3.834, "c": 8.577}, "sites": [["Nb", "2a", 0, 0, 0], ["Al", "2b", 0, 0, 0.5], ["Al", "4d", 0, 0.5, 0.25]], "relaxed_in": "r²SCAN", "starting_structure": "a calculated one from the Materials Project"}, "ground_state": {"method": "r²SCAN", "program": "dft", "energy_above_hull_meV_per_atom": 0, "magnetic_order": "none"}, "notes_on_the_results": {"notes": ["By Löwdin's projections, Al1's p orbital along the axis of Vzz holds 0.53 electrons, and the two across it 0.73 each on average; Al2's p orbital along the axis of Vzz holds 0.80 electrons, and the two across it 0.71 each on average. These counts move charge from anions to cations, so they compare only between sites with like neighbours, and to about 0.03 electron. They can explain a change of tens of percent in a gradient, but no smaller one.", "At Nb, a coarser mesh of k-points may change the gradient by up to a quarter, or by 0.04 × 10²¹ V/m² where it is small."]}, "run_times": {"this_property": ["r²SCAN single point with electric field gradients (4 atoms, 16,200 k-points): 8 s on 16 vCPUs (Intel Xeon).", "r²SCAN single point with electric field gradients (4 atoms, 6,615 k-points): 9 s on 4 vCPUs (AMD EPYC).", "r²SCAN single point (4 atoms, 3,456 k-points): 12 s on 4 vCPUs (AMD EPYC).", "Together these used 3.5 vCPU-minutes."]}}